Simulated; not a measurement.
{"formula": "Sc6Fe2In", "space_group": "Immm", "property": "magnetic ordering temperature, exchange couplings and magnons", "method": {"name": "r²SCAN linear response, with a classical Monte Carlo", "program": "The DFT code and UppASD 6.0.2"}, "notes": ["The spins are turned slightly, with all the electrons free to relax, and the energy is mapped on E = −Σ J e·e over pairs of unit vectors, so a positive J favours parallel spins.", "The Curie–Weiss temperature is much rougher than an ordering temperature, and can have the wrong sign where couplings compete.", "A coupling's neighbours are the number of such pairs that an atom of its first site has, on average.", "An element's sites are numbered as they come in the structure.", "The remaining notes are on the crystal's structure and ground state.", "r²SCAN puts the magnetic metals Cr, Fe and Co too low in energy beside many of their compounds, so one that has been made can seem unstable, most of all where that element is among its competing phases.", "r²SCAN can give a metal moments that are too large, or that the real one lacks, and can choose the wrong order."], "caution": "Some of these results are doubtful; see the notes after them.", "structure": {"cell": {"a": 8.944, "b": 8.924, "c": 9.482}, "sites": [["Sc", "8l", 0, 0.286, 0.239], ["Sc", "8m", 0.2046, 0, 0.1868], ["Sc", "8n", 0.2856, 0.3106, 0], ["Fe", "4g", 0, 0.1256, 0], ["Fe", "4i", 0, 0, 0.3847], ["In", "2b", 0, 0.5, 0.5], ["In", "2d", 0.5, 0, 0.5]], "relaxed_in": "r²SCAN", "starting_structure": "a calculated one from the Alexandria database"}, "values": {"curie_temperature_K": 385, "mean_field_temperature_K": 764, "curie_weiss_temperature_K": 759, "model_keeps_the_order": true, "magnon_bandwidth_meV": 359, "mean_spins_by_hirshfeld_partitioning_μB": {"Fe1": 2.05, "Fe2": 1.89}, "chief_couplings": [{"pair": "Fe2–Fe2", "distance_Å": 2.19, "neighbours": 1, "J_meV": 120.6}, {"pair": "Fe1–Fe1", "distance_Å": 2.24, "neighbours": 1, "J_meV": 91.8}, {"pair": "Fe1–Fe2", "distance_Å": 3.82, "neighbours": 2, "J_meV": 23.8}, {"pair": "Fe1–Fe2", "distance_Å": 5.69, "neighbours": 4, "J_meV": 5.6}, {"pair": "Fe1–Fe2", "distance_Å": 5.94, "neighbours": 2, "J_meV": 5.4}, {"pair": "Fe1–Fe2", "distance_Å": 7.24, "neighbours": 4, "J_meV": 2.2}]}, "ground_state": {"method": "r²SCAN", "program": "dft", "energy_above_hull_meV_per_atom": 56, "magnetic_order": "ferromagnetic"}, "notes_on_the_results": {"notes": ["In this calculation it is a metal. The moments on Sc1 (0.32 μB), Sc2 (0.47 μB) and Sc3 (0.49 μB) count as induced, and not as spins. Induced moments are by Hirshfeld's partitioning. The spins of Fe1 and Fe2 are given the atoms' own moments, by Hirshfeld's partitioning, since the DFT code's figure for the moment that turns with each is much smaller, or of the other sign. The magnons depend on that choice, and are rough.", "All of one atom's couplings add up to: Fe1 +189, Fe2 +205 meV. The model fades them out between 12 and 24 Å, and each sum is of the faded ones, though the chief couplings are given whole.", "In the model this order is stable against every small turn, so no spiral, canting or other order lies lower.", "The magnons are from linear spin-wave theory without anisotropy, and the stiffness D of ħω = Dq² is 1360 meV Å², the geometric mean of three principal values that run from 560 to 2700. That is an exchange stiffness A of 3.8 pJ/m. The stiffness is for the crystal's own net moment, which is 0.34 times the sum of the model's spins. With the two so far apart, neither stiffness is given as a value. The higher magnons would be broadened by the electrons' spin flips.", "The response is on a k-mesh of 256 points, with a smearing of 0.1 eV.", "A metal's distant couplings converge slowly. In our test on 142 metals of up to 16 atoms, by the force theorem, a k-mesh 1.5 times as fine, with the couplings faded out by 36 Å, changed the mean-field temperature by a median 1%. It changed those stiffnesses and magnon speeds that we would give as values by a median 3%, and one in ten by over 14%, and it reversed the order's stability against small turns in 9 of the metals."]}, "run_times": {"this_property": ["r²SCAN single point (18 atoms, 45 k-points, spin-polarised, light settings): 15 s on 4 vCPUs (AMD EPYC).", "r²SCAN single point with exchange couplings (18 atoms, 256 k-points, spin-polarised): 16 min on 16 vCPUs (Intel Xeon).", "UppASD, classical Heisenberg Monte Carlo temperature scan with the model's ground state and spin waves (4 spins and 1,228 couplings per cell, supercells of some thousands of spins): 4.4 min on 2 vCPUs (Intel Xeon).", "Together these used 4.3 vCPU-hours."]}}